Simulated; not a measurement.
{"formula": "K3Li2Ba3Al4O2(BO3)6F", "space_group": "P-62c", "property": "orbital make-up of the electronic states", "method": {"name": "r²SCAN, with Löwdin's projections of the states", "program": "our DFT code", "known_error": "In our tests on 61 crystals, our DFT code and VASP agreed within 0.05 eV on a centre and 1 point on a share nine times in ten, but another choice of orbitals often changes a share by 10 to 60% of itself, and typically moves a centre by 0.1 eV, or by 0.3 for an early metal's d and 0.7 for a metal's p."}, "notes": ["Our DFT code projects the states on free atoms' orbitals, made orthogonal by Löwdin's method, and our own script averages over energy, so counts and shares are approximate.", "A shell's centre is the mean energy of the middle 80% of its filled states, over all its element's atoms, and its marks are the means around their 10% and 90% points. Its count includes its share of the bonds, so a formally empty shell has one too.", "What a shell has below the lowest energy that is counted, as in the 2s bands of N, O and F, is left out, so its count can be short.", "Energies are from the valence-band top, and states are counted down to −12 eV, or −17 for K 3p and Ba 5p. A shell may have gaps between its marks, so its centre is a mean and needn't be a level. Weight in a distant band can pull a mark far out, and the centre too.", "The shares of the highest filled and the lowest empty state are means over any states that are degenerate with them. Those within 0.3 eV can differ, since a flatter band nearby can outweigh that state.", "The empty d shell of Ba is projected on for the shares, and not for the counts.", "The d shell of Ba is wide enough to take in part of the neighbours' states, so its weight in the filled states can be too high.", "These states are calculated without spin–orbit coupling, which would split Ba 5p.", "The remaining notes are on the crystal's structure and ground state.", "The gap in r²SCAN is typically 20 to 30% too narrow, by our tests."], "caution": "Some of these results are doubtful; see the notes after them.", "values": {"filled_shells": {"K 3p": {"electrons_per_atom": 6.0, "centre_eV": -11.88, "lower_mark_eV": -11.9, "upper_mark_eV": -11.8}, "Ba 5p": {"electrons_per_atom": 5.9, "centre_eV": -10.23, "lower_mark_eV": -10.3, "upper_mark_eV": -9.0}, "Al 3p": {"electrons_per_atom": 0.8, "centre_eV": -3.84, "lower_mark_eV": -6.8, "upper_mark_eV": -1.4}, "B 2p": {"electrons_per_atom": 1.1, "centre_eV": -4.14, "lower_mark_eV": -5.9, "upper_mark_eV": -2.5}, "O 2p": {"electrons_per_atom": 5.1, "centre_eV": -2.46, "lower_mark_eV": -5.9, "upper_mark_eV": -0.4}, "F 2p": {"electrons_per_atom": 5.9, "centre_eV": -2.31, "lower_mark_eV": -2.7, "upper_mark_eV": -1.6}}, "shares_within_0.3_eV_of_the_valence_band_top_percent": {"O 2p": 94, "Ba 5d": 2, "B 2p": 1, "the rest": 3}, "shares_within_0.3_eV_of_the_conduction_band_bottom_percent": {"Ba 5d": 8, "O 2p": 2, "B 2p": 2, "Al 3p": 1, "the rest": 87}, "shares_of_the_highest_filled_state_percent": {"O 2p": 96, "Ba 5d": 1, "the rest": 3}, "shares_of_the_lowest_empty_state_percent": {"Ba 5d": 7, "B 2p": 1, "O 2p": 1, "Al 3p": 1, "the rest": 90}}, "structure": {"cell": {"a": 8.756, "c": 16.467}, "sites": [["K", "6g", 0.2943, 0, 0], ["Li", "4e", 0, 0, 0.1109], ["Ba", "6h", 0.0115, 0.3155, 0.25], ["Al", "4f", "1/3", "2/3", 0.1036], ["Al", "4f", "1/3", "2/3", 0.6044], ["B", "12i", 0.0058, 0.6566, 0.641], ["O", "4f", "1/3", "2/3", 0.5002], ["O", "12i", 0.0646, 0.8302, 0.6441], ["O", "12i", 0.1169, 0.585, 0.6409], ["O", "12i", 0.1746, 0.7114, 0.1432], ["F", "2a", 0, 0, 0]], "relaxed_in": "r²SCAN", "starting_structure": "a calculated one from the Materials Project"}, "ground_state": {"method": "r²SCAN", "program": "our DFT code", "energy_above_hull_meV_per_atom": 4, "magnetic_order": "none"}, "notes_on_the_results": {"notes": ["The highest energy at which K 3p holds most of the states is −11.76 eV, and the next band begins 1.40 eV above that. The highest energy at which Ba 5p holds most of the states is −10.11 eV, and the next band begins 2.70 eV above that.", "The rest of the states lies in shells that aren't named, such as most elements' outer s, or in no orbital, as between the atoms. At the conduction-band bottom it is so large that the named shells are a poor description. Most metals' empty p shells aren't projected on, so their neighbours' counts and shares take in part of that weight."]}, "run_times": {"this_property": ["Our DFT code, r²SCAN single point with density of states, 2 runs (78 atoms, 48 k-points, 256-point k-mesh for the density of states): 5.7 to 5.9 min each on 16 vCPUs (AMD EPYC).", "Of these, the runs added for the analysis of the shells (methods run: r²SCAN) used 94 vCPU-minutes.", "Of these, the runs added for the analysis of the band edges (methods run: r²SCAN) used 91 vCPU-minutes.", "A calculation may also rest on runs that weren't added for it."]}}